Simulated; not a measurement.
{"formula": "MnRu2As", "space_group": "Fm-3m", "property": "orbital make-up of the electronic states", "method": {"name": "r²SCAN, with Löwdin's projections of the states", "program": "our DFT code", "known_error": "In our tests on 61 crystals, our DFT code and VASP agreed within 0.05 eV on a centre and 1 point on a share nine times in ten, but another choice of orbitals often changes a share by 10 to 60% of itself, and typically moves a centre by 0.1 eV, or by 0.3 for an early metal's d and 0.7 for a metal's p."}, "notes": ["Our DFT code projects the states on free atoms' orbitals, made orthogonal by Löwdin's method, and our own script averages over energy, so counts and shares are approximate.", "A shell's centre is the mean energy of the middle 80% of its filled states, over all its element's atoms, and its marks are the means around their 10% and 90% points. Its count includes its share of the bonds, so a formally empty shell has one too.", "Energies are from the Fermi level, and states are counted down to −12 eV, or −17 for As 4s and As 4p. A shell may have gaps between its marks, so its centre is a mean and needn't be a level. Weight in a distant band can pull a mark far out, and the centre too.", "Densities of states are of both spins, and are converged to about 5%, except beside narrow peaks and in dips. Those at the Fermi level are averaged over about 0.1 eV, so beside a steep edge they take in its tail.", "The rest of the states lies in shells that aren't named, such as most elements' outer s, or in no orbital, as between the atoms. Most metals' empty p shells aren't projected on, so their neighbours' counts and shares take in part of that weight.", "The remaining notes are on the crystal's structure and ground state.", "r²SCAN can give a metal moments that are too large, or that the real one lacks, and can choose the wrong order."], "caution": "The crystal's structure or ground state is in some doubt; see the notes after the results.", "values": {"filled_shells": {"Mn 3d": {"electrons_per_atom": 5.6, "centre_eV": -3.19, "lower_mark_eV": -5.2, "upper_mark_eV": -1.3}, "Ru 4d": {"electrons_per_atom": 7.5, "centre_eV": -3.03, "lower_mark_eV": -5.8, "upper_mark_eV": -1.0}, "As 4s": {"electrons_per_atom": 1.5, "centre_eV": -13.04, "lower_mark_eV": -13.7, "upper_mark_eV": -7.0}, "As 4p": {"electrons_per_atom": 3.4, "centre_eV": -5.92, "lower_mark_eV": -7.5, "upper_mark_eV": -2.7}}, "states_at_the_fermi_level_per_eV_per_atom": 0.44, "mean_states_per_eV_per_atom_in_ranges_from_the_fermi_level": {"−1.5 to 0 eV": 0.55, "−0.3 to 0 eV": 0.45, "0 to 0.3 eV": 0.45, "0 to 1.5 eV": 0.77}, "shares_at_the_fermi_level_percent": {"Ru 4d": 63, "Mn 3d": 19, "As 4p": 4, "As 4s": 4, "the rest": 9}, "states_at_the_fermi_level_per_eV_per_atom_of_its_element": {"Mn 3d": 0.34, "Ru 4d": 0.56, "As 4s": 0.074, "As 4p": 0.079}}, "structure": {"cell": {"a": 6.004}, "sites": [["Mn", "4a", 0, 0, 0], ["Ru", "8c", 0.25, 0.25, 0.25], ["As", "4b", 0.5, 0.5, 0.5]], "relaxed_in": "r²SCAN", "starting_structure": "a calculated one from the Alexandria database"}, "ground_state": {"method": "r²SCAN", "program": "our DFT code", "energy_above_hull_meV_per_atom": 74, "magnetic_order": "antiferromagnetic", "kind_of_order_is_decided_in_this_method": false}, "notes_on_the_results": {"notes": ["Within 1.5 eV of the Fermi level the density of states, per eV and atom and averaged over about 0.1 eV, is highest (1.45) at +0.90 eV. It stays above half of that from +0.68 to +1.43 eV. Within 1.5 eV of the Fermi level it is lowest (0.31) at +0.55 eV.", "The remaining notes are on the crystal's structure and ground state.", "The magnetic order is undecided, since the lowest states are too close to rank with confidence.", "In its magnetic order, a distortion strains the crystal by up to 0.6% and shifts atoms by up to 0.03 Å, which is averaged out in the structure that is given."]}, "run_times": {"this_property": ["Our DFT code, r²SCAN single point with density of states (8 atoms, 10×10×10 k-mesh, 18×18×18 k-mesh for the density of states, spin-polarised): 33 s on 16 vCPUs (AMD EPYC)."]}}